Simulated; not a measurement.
{"formula": "CuHgSeBr", "space_group": "Pmma", "property": "point defect", "of": {"defect": "Se vacancy"}, "method": {"name": "DD-RSH-CAM supercell at one k-point, with the atoms held where r²SCAN+rVV10 left them after a search in PBEsol, and corrected for its size", "program": "VASP 6.6.1, with our DFT code for the band gap and the permittivities, and pydefect 0.10.1 for the correction", "known_error": "Seven anion vacancies' levels were 0.2 eV from measured ones on average."}, "notes": ["Charges from +2 to −2 were calculated, in a supercell of 48 atoms whose images lie 9.6 Å apart. There, at one mean-value k-point, away from Γ, VASP relaxed 13 defect structures with PBEsol, and then, with r²SCAN+rVV10, the best at each charge that the defect held. A relaxation stops, often at its first step in the second functional, once it is predicted to gain under 4 meV more in the first or 8 meV in the second, and that gain is counted. One that runs out of steps may have up to 50 meV left. The size correction (after Kumagai and Oba) uses a static permittivity of 9.1 to 13.5 by axis.", "The remaining notes are on the crystal's structure and ground state.", "r²SCAN binds monovalent Cu in halides too weakly against divalent Cu and the metal, by 0.3 to 0.5 eV for each Cu atom in our tests against measurement. So it makes the real CuCl, CuBr and CuI unstable, and halides with less Cu too stable.", "r²SCAN+rVV10 puts Cu's and Ag's filled d levels too high, so such a compound's gap is typically 0.6 to 1.1 eV too narrow, and can close."], "caution": "Some of these results are doubtful; see the notes after them.", "values": {"host_band_gap_eV": 2.55, "stable_charges": [0, -2], "further_charges_may_be_stable": true, "transition_levels": [{"charges": "0/-2", "above_valence_band_eV": 2.5, "below_conduction_band_eV": 0.05}]}, "structure": {"cell": {"a": 9.883, "b": 4.264, "c": 9.631}, "sites": [["Cu", "4i", 0.1109, 0, 0.279], ["Hg", "2b", 0, 0.5, 0], ["Hg", "2f", 0.25, 0.5, 0.7152], ["Se", "4j", -0.004, 0.5, 0.7399], ["Br", "2e", 0.25, 0, 0.0486], ["Br", "2e", 0.25, 0, 0.4878]], "relaxed_in": "r²SCAN+rVV10", "starting_structure": "a measured one from the Crystallography Open Database"}, "ground_state": {"method": "r²SCAN+rVV10", "program": "our DFT code", "energy_above_hull_meV_per_atom": 23, "magnetic_order": "none"}, "notes_on_the_results": {"notes": ["VASP then ran DD-RSH-CAM on three of the defect's structures and on the perfect cell, with the atoms held. Those are the states that were stable in r²SCAN or might become so, and the hybrid hasn't tested any other charge. The valence-band top is the perfect cell's highest level, moved by r²SCAN's step from its k-point to the true top, and the gap of 2.5 eV is DD-RSH-CAM's by our DFT code. These values leave out spin–orbit coupling, which hardly changes the ground state's gap. DD-RSH-CAM's share of exact exchange falls from 100% at short range to 14% at long range, which is the inverse of the crystal's electronic permittivity, and is half way between at 0.4 Å. In our tests DD-RSH-CAM gives Cu₂O its measured gap, but makes those of CuCl, CuBr and CuI 0.5 to 0.8 eV too wide.", "As the Fermi level rises through the gap, the defect's charge goes from 0 to −2. (0/−2) lies 2.50 eV above the valence-band top and 0.05 eV below the conduction-band bottom. It takes more than one electron at once, but there the charge −1 lies 0.06 eV higher, so near that a negative U isn't shown. No positive state was found to be stable in the gap.", "Counting from the valence-band top, the study from r²SCAN+rVV10's energies, in HSE06's gap of 1.8 eV, has (0/−2) at 1.56 eV. That puts (0/−2) 0.26 eV below HSE06's conduction-band bottom.", "At a charge of 0, its 2 nearest Cu (at first 2.39 Å away) move by up to 0.7 Å outwards and 0.5 Å inwards, and its 2 nearest Hg (at first 2.51 Å away) move about 0.55 Å inwards. At a charge of −2, one Hg atom nearby moves 2.1 Å, into the empty site, and then has 2 Cu at 2.59 to 2.74 Å and 1 Hg at 2.84 Å, while one other Hg atom moves 1.2 Å.", "At a charge of 0, DD-RSH-CAM leaves a force of 1.2 eV/Å, net of any in the perfect cell, on an atom, so that state might gain up to some tenths of an eV by relaxing.", "That near the conduction-band bottom, and at so high a charge, (0/−2) may not lie in the gap at all, given the error of the correction for the cell's size.", "At a charge of −2 it has in effect become Hg on Se's site beside a vacancy of Hg. No barrier to that change was calculated, so a plain vacancy may persist, with other levels. Only the nearest neighbours are listed, so longer bonds may be left out.", "The study in r²SCAN has these doubts, which the hybrid hasn't tested. With the Fermi level at the valence-band top, Br on Se's site and a distant vacancy of Br together cost 0.5 eV less, so there this vacancy may turn into such a pair."]}, "run_times": {"this_property": ["Our DFT code, r²SCAN DFPT permittivity and Born charges with their ground state (16 atoms, 72 k-points, further k-points of its own for the field's response): 1.7 min on 16 vCPUs (AMD EPYC).", "Our DFT code, RPA@r²SCAN dielectric matrix at one q-point with its ground state (16 atoms, 2 k-points, 1,693 empty bands, 150 eV screening cutoff): 69 s on 16 vCPUs (AMD EPYC).", "Our DFT code, DD-RSH-CAM single point (16 atoms, 63 k-points): 2.7 min on 32 vCPUs (AMD EPYC).", "Our DFT code, DD-RSH-CAM's screened stand-in single point with band energies (16 atoms, 63 k-points, bands at 1 k-point): 2.7 min on 32 vCPUs (Intel Xeon).", "Our DFT code, r²SCAN single point, 2 runs (16 atoms): 16 s (24 k-points) and 31 s (108 k-points) on 4 vCPUs (AMD EPYC).", "Our DFT code, r²SCAN single point with band energies (16 atoms, 72 k-points, bands at 81 k-points): 34 s on 16 vCPUs (AMD EPYC).", "Our DFT code, r²SCAN single point with band energies (16 atoms, 72 k-points, bands at 4 k-points): 26 s on 4 vCPUs (AMD EPYC).", "Our DFT code, HSE06 single point with band energies (16 atoms, 63 k-points, bands at 2 k-points): 2.1 min on 32 vCPUs (AMD EPYC).", "Our DFT code, r²SCAN single point with band energies (16 atoms, 63 k-points, bands at 4 k-points): 15 s on 4 vCPUs (AMD EPYC).", "Our DFT code, r²SCAN DFPT Γ-point phonons, permittivity and Born charges with their ground state (16 atoms, 72 k-points, further k-points of its own for the field's response): 3.1 min on 16 vCPUs (AMD EPYC).", "pydefect, finite-size charge corrections, 13 runs: 2 to 3 s each on 4 vCPUs (AMD EPYC), summing to 30 s.", "Its runs, timed or not, include those on the perfect crystal, and the semilocal search for the defect's structures."]}}